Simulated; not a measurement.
{"formula": "AsSe", "space_group": "P2_12_12_1", "property": "orbital make-up of the electronic states", "method": {"name": "r²SCAN+rVV10, with Löwdin's projections of the states", "program": "our DFT code", "known_error": "In our tests on 61 crystals, our DFT code and VASP agreed within 0.05 eV on a centre and 1 point on a share nine times in ten, but another choice of orbitals often changes a share by 10 to 60% of itself, and typically moves a centre by 0.1 eV, or by 0.3 for an early metal's d and 0.7 for a metal's p."}, "notes": ["Our DFT code projects the states on free atoms' orbitals, made orthogonal by Löwdin's method, and our own script averages over energy, so counts and shares are approximate.", "A shell's centre is the mean energy of the middle 80% of its filled states, over all its element's atoms, and its marks are the means around their 10% and 90% points. Its count includes its share of the bonds, so a formally empty shell has one too.", "Energies are from the valence-band top, and states are counted down to −17 eV. A shell may have gaps between its marks, so its centre is a mean and needn't be a level. Weight in a distant band can pull a mark far out, and the centre too.", "The shares of the highest filled and the lowest empty state are means over any states that are degenerate with them. Those within 0.3 eV can differ, since a flatter band nearby can outweigh that state.", "The rest of the states lies in shells that aren't named, such as most elements' outer s, or in no orbital, as between the atoms.", "These states are calculated without spin–orbit coupling, which would split Se 4p."], "caution": "The crystal's structure or ground state is in some doubt; see the notes after the results.", "values": {"filled_shells": {"As 4s": {"electrons_per_atom": 1.8, "centre_eV": -10.5, "lower_mark_eV": -15.2, "upper_mark_eV": -3.7}, "As 4p": {"electrons_per_atom": 2.9, "centre_eV": null, "lower_mark_eV": null, "upper_mark_eV": -1.4}, "Se 4p": {"electrons_per_atom": 4.3, "centre_eV": -2.89, "lower_mark_eV": -6.7, "upper_mark_eV": -0.9}}, "shares_within_0.3_eV_of_the_valence_band_top_percent": {"Se 4p": 64, "As 4p": 32, "As 4s": 2, "the rest": 2}, "shares_within_0.3_eV_of_the_conduction_band_bottom_percent": {"As 4p": 53, "Se 4p": 35, "As 4s": 4, "the rest": 7}, "shares_of_the_highest_filled_state_percent": {"Se 4p": 61, "As 4p": 34, "As 4s": 3, "the rest": 2}, "shares_of_the_lowest_empty_state_percent": {"As 4p": 52, "Se 4p": 36, "As 4s": 6, "the rest": 7}}, "structure": {"cell": {"a": 5.803, "b": 6.967, "c": 10.94}, "sites": [["As", "4a", 0.0697, 0.1264, 0.1966], ["As", "4a", 0.2128, 0.584, 0.1401], ["Se", "4a", 0.101, 0.8795, 0.4329], ["Se", "4a", 0.1501, 0.6521, 0.789]], "relaxed_in": "r²SCAN+rVV10", "starting_structure": "a calculated one from the Alexandria database"}, "ground_state": {"method": "r²SCAN+rVV10", "program": "our DFT code", "energy_above_hull_meV_per_atom": 115, "magnetic_order": "none"}, "notes_on_the_results": {"notes": ["Part of As 4p lies far down, among the s bands, which pull its lower mark down to −10.5 eV, and can pull its centre too, which comes out at −3.96 eV, so neither is given as a value.", "The remaining notes are on the crystal's structure and ground state.", "The crystal's relaxation moved far from the starting structure.", "Another structure of this formula, a measured one (COD 9013605) in space group P2_1/c, made of separate As₄Se₄ molecules, lies 110 meV per atom below the crystal.", "At its size, the gap in r²SCAN+rVV10 is typically 20 to 40% too narrow, by our tests, and can be under half the real one."]}, "run_times": {"this_property": ["Our DFT code, r²SCAN+rVV10 single point with density of states (16 atoms, 75 k-points, 400-point k-mesh for the density of states): 72 s on 16 vCPUs (AMD EPYC)."]}}